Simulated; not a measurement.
{"reaction": "TiEt(NMe2)3 → TiH(NMe2)3 + C2H4", "what": "β-Hydride elimination from Et in tris(dimethylamido)(ethyl)titanium, in the gas", "ligands": {"Et": "ethyl", "NMe2": "dimethylamido"}, "about": "Each species is calculated as one uncharged molecule in vacuum, in its lowest form found, whatever its form in a real solid, liquid or vapour. Molecules are chosen to fill series, and some have never been made.", "series": ["β-Hydride elimination from Et in MEt(NMe2)3, in the gas", "β-Hydride elimination from X in Ti(NMe2)3X, in the gas", "β-Hydride elimination from Et in TiEtZ3, in the gas"], "method": {"program": "The DFT code, in Gaussian basis sets, with all electrons and scalar relativity (X2C).", "structures": "Shapes, conformers and spins were searched with the learned potential OrbMol-v2. The lowest few of each spin were then relaxed in PBE0-D3(BJ), which also gave the harmonic vibrations. That used x2c-TZVPPall on C and H, and the energies' basis on other atoms.", "energies": "Single points on those structures, each with a search for lower electronic states, in x2c-TZVPPall (quadruple zeta from K on) with added diffuse functions, and with no counterpoise correction. Open shells are unrestricted, and so is a singlet where that lowers it. Each species has the spin that is lowest in ωB97M-V, which is the main method. ωB97M(2) is a double hybrid.", "CCSD(T)": "On restricted Hartree–Fock orbitals, in x2c-TZVPPall, plus MP2's change on going to x2c-QZVPPall with added diffuse functions. Hf to Hg instead have cc-pwCVTZ-PP and cc-pwCVQZ-PP, with core potentials. The valence is correlated, with any shells just under it, and the rest is frozen. It isn't extrapolated to a complete basis.", "thermal_terms": "An ideal gas at 1 bar, of rigid rotors with PBE0-D3(BJ)'s unscaled harmonic vibrations. The entropy of modes under about 100 cm⁻¹ is damped by Grimme's formula. Only one conformer counts, so entropies and free energies of floppy molecules are rough. All the methods share these terms, and the spin–orbit shift.", "charges_and_bond_orders": "Intrinsic charges and spin populations come from the DFT code's own form of intrinsic atomic orbitals, and bond orders are Wiberg–Mayer indices in similar orbitals.", "spin_orbit_coupling": "Only degenerate radicals' first-order lowering is counted, from their PBE0 orbitals, or for a free atom from the DFT code's built-in PBE atom."}, "check_against_measurements": "This kind of step is unchecked, as the check had no such case. On 16 measured enthalpies of reductive elimination (of H2, CH4, SiH4 or a halogen, mostly from groups 13 and 14), ωB97M-V is off by a mean of 11 kJ/mol (3.7%), and passes the marks that were set beforehand.", "check_of_the_search": "Of 139 random reactions that were searched again, with 2.5 times the effort and other random starts, 0 of 263 species and 2 of 32 saddles came out over 4 kJ/mol lower. The largest fall in a barrier was 41 kJ/mol (13%). The reaction enthalpies moved by a mean of 0.1 kJ/mol (0.04%). That leaves out 1 whose repeat hadn't ended.", "products_less_reactants": {"enthalpy_at_298_K_kJ_per_mol": {"ωB97M-V": 116.2, "PBE0-D3(BJ)": 132.6, "r²SCAN-D4": 125.7, "ωB97M(2)": 117.8, "CCSD(T)": 116.4}, "agreement": "The 5 values agree on its sign. They span 16 kJ/mol, or 14% of ωB97M-V's.", "its_parts_kJ_per_mol": {"ωB97M-V electronic energy": 131.8, "spin–orbit shift": 0.0, "PBE0-D3(BJ) zero-point energy": -16.7, "heating to 298 K": 1.1}, "PBE0-D3(BJ)_entropy_at_298_K_J_per_mol_K": 144, "ωB97M-V_Gibbs_energy_at_1_bar_kJ_per_mol": {"298 K": 73, "500 K": 43, "700 K": 12}, "D3(BJ)_dispersion's_part_of_PBE0's_value_kJ_per_mol": 16.2}, "barrier": {"path": "One step, in the reactant's spin, in which a hydrogen moves from the ligand's β carbon to the centre, through a four-membered ring. No other mechanism was searched, and one may be faster.", "search": "It's the lowest found in 40 tries with the learned potential OrbMol-v2, refined in PBE0-D3(BJ). It was followed downhill to both sides in PBE0-D3(BJ) too.", "check_against_measurements": "This reaction counts as unchecked, as the check had too few cases like it. A check on 9 measured activation energies (of β-hydride elimination from alkyls of B, Al and Ga, and of the decay of SiH4, Si2H6 and GeH4) missed its marks, as only 5 gave a saddle in PBE0. With ωB97M-V added for such saddles, 9 of the same cases give one, and ωB97M-V is off by a mean of 10 kJ/mol (6.3%), and most on Si2H6, whose saddle lies under its products. Its changes between like molecules are 83% off, and too few are clear for a verdict.", "from_the_separate_reactants_to_the_saddle_without_tunnelling": {"enthalpy_at_298_K_kJ_per_mol": {"ωB97M-V": 159.7, "PBE0-D3(BJ)": 159.9, "r²SCAN-D4": 152.3, "ωB97M(2)": 156.5, "CCSD(T)": 153.8}, "agreement": "The 5 values agree on its sign. They span 8 kJ/mol, or 5% of ωB97M-V's.", "its_parts_kJ_per_mol": {"ωB97M-V electronic energy": 171.9, "spin–orbit shift": 0.0, "PBE0-D3(BJ) zero-point energy": -10.3, "heating to 298 K": -2.0}, "PBE0-D3(BJ)_entropy_at_298_K_J_per_mol_K": -13, "ωB97M-V_Gibbs_energy_at_1_bar_kJ_per_mol": {"298 K": 163, "500 K": 166, "700 K": 168}, "D3(BJ)_dispersion's_part_of_PBE0's_value_kJ_per_mol": -3.3}, "saddle_in_PBE0-D3(BJ)": {"imaginary_wavenumber_cm⁻¹": 177, "breaking": [{"bond": "C–H", "length_Å": 1.898, "order": 0.19}, {"bond": "Ti–C", "length_Å": 2.558, "order": 0.23}], "forming": [{"bond": "Ti–H", "length_Å": 1.741, "order": 0.6}], "moving_hydrogen's_intrinsic_charge_e": -0.26, "centre's_intrinsic_charge_e": 1.25, "atoms_Å": "Ti 0.000 0.000 0.000; C -0.480 2.556 -0.234; C -1.666 1.942 -0.009; H 0.106 2.959 0.580; H -0.202 2.902 -1.221; H 0.975 1.362 -0.475; H -2.344 1.706 -0.817; H -2.027 1.788 1.000; C -1.658 -0.532 -2.251; N -1.423 -0.904 -0.886; C -2.355 -1.867 -0.380; H -0.904 0.188 -2.592; H -1.597 -1.399 -2.925; H -2.646 -0.068 -2.398; H -2.114 -2.132 0.652; H -2.338 -2.794 -0.972; H -3.390 -1.492 -0.400; C 2.897 -0.568 -0.590; N 1.521 -0.996 -0.616; C 1.428 -2.320 -1.182; H 2.990 0.431 -0.168; H 3.332 -0.550 -1.602; H 3.517 -1.254 0.008; H 1.824 -2.347 -2.210; H 0.396 -2.664 -1.207; H 2.016 -3.044 -0.598; C -1.143 -0.218 2.683; N 0.060 -0.200 1.891; C 1.221 -0.529 2.675; H -2.031 -0.067 2.065; H -1.137 0.564 3.456; H -1.269 -1.182 3.198; H 1.129 -1.525 3.134; H 1.368 0.192 3.492; H 2.118 -0.525 2.058"}}, "rates": {"method": "Transition-state theory for this one path, with no tunnelling or recrossing. It's capped where the step or its reverse would outrun the collisions of hard spheres 5 Å across. It's the forward rate alone, in the high-pressure limit, so a small molecule at a reactor's pressure can be far slower, and a surface far faster. The rates aren't checked against measurements, and an error of 10 kJ/mol changes one 8-fold at 300 °C. The methods share their entropies, whose error can be tenfold too, and isn't in the spread.", "200 °C": {"log10_of_the_rate_per_s": {"ωB97M-V": -5.3, "PBE0-D3(BJ)": -5.3, "r²SCAN-D4": -4.5, "ωB97M(2)": -4.9, "CCSD(T)": -4.6}, "spread_across_methods_in_powers_of_ten": 0.8, "in_ωB97M-V": {"set_by": "the saddle", "ΔH_kJ_per_mol": 159, "log10_of_the_prefactor_of_exp(−ΔH/RT)_per_s": 12.3}}, "300 °C": {"log10_of_the_rate_per_s": {"ωB97M-V": -2.1, "PBE0-D3(BJ)": -2.1, "r²SCAN-D4": -1.5, "ωB97M(2)": -1.8, "CCSD(T)": -1.6}, "spread_across_methods_in_powers_of_ten": 0.7, "in_ωB97M-V": {"set_by": "the saddle", "ΔH_kJ_per_mol": 159, "log10_of_the_prefactor_of_exp(−ΔH/RT)_per_s": 12.3}}, "400 °C": {"log10_of_the_rate_per_s": {"ωB97M-V": 0.1, "PBE0-D3(BJ)": 0.1, "r²SCAN-D4": 0.7, "ωB97M(2)": 0.4, "CCSD(T)": 0.6}, "spread_across_methods_in_powers_of_ten": 0.6, "in_ωB97M-V": {"set_by": "the saddle", "ΔH_kJ_per_mol": 159, "log10_of_the_prefactor_of_exp(−ΔH/RT)_per_s": 12.4}}}, "species": [{"species": "TiEt(NMe2)3", "name": "tris(dimethylamido)(ethyl)titanium", "formula": "C8H23N3Ti", "spin": "singlet", "starts_relaxed": {"by the learned potential": 32, "by DFT, until clearly higher": 1}, "in_PBE0-D3(BJ)": {"bonds_to_the_centre": [{"ligand": "Et", "count": 1, "distances_Å": {"Ti–C": 2.112}, "bond_order": 0.77, "relaxed_force_constant_N_per_m": 172, "ligand's_intrinsic_charge_e": -0.42}, {"ligand": "NMe2", "count": 3, "distances_Å": {"Ti–N": 1.889}, "bond_order": 1.0, "relaxed_force_constant_N_per_m": 314, "ligand's_intrinsic_charge_e": -0.3}], "angles_degrees": {"C–Ti–N": [106, 107, 109], "N–Ti–N": [112]}, "centre's_charge_e": {"intrinsic": 1.31, "Bader": 2.05}, "dipole_moment_D": 1.25, "highest_filled_level_eV": -6.04, "orbital_gap_eV": 5.62, "zero_point_energy_kJ_per_mol": 810.4, "entropy_at_298_K_J_per_mol_K": 588, "strongest_harmonic_infrared_bands_[cm⁻¹,km/mol]": [[616, 181], [990, 400], [1298, 167], [2972, 641], [3010, 318]], "atoms_Å": "Ti 0.000 0.000 0.000; C 0.649 3.047 -0.119; C -0.405 2.014 -0.492; H 0.896 3.004 0.947; H 0.331 4.075 -0.329; H 1.580 2.889 -0.669; H -0.622 2.060 -1.568; H -1.355 2.241 0.012; C -1.733 -0.887 -2.046; N -1.482 -0.987 -0.631; C -2.464 -1.770 0.065; H -0.964 -0.283 -2.538; H -1.733 -1.875 -2.530; H -2.702 -0.413 -2.257; H -2.233 -1.816 1.130; H -2.497 -2.801 -0.314; H -3.474 -1.350 -0.048; C 2.799 0.178 -0.456; N 1.605 -0.527 -0.849; C 1.847 -1.515 -1.864; H 2.580 0.918 0.320; H 3.253 0.716 -1.300; H 3.559 -0.507 -0.053; H 2.257 -1.065 -2.780; H 0.922 -2.032 -2.125; H 2.568 -2.272 -1.523; C -1.004 0.407 2.618; N 0.139 -0.075 1.884; C 1.225 -0.475 2.734; H -1.812 0.696 1.939; H -0.757 1.289 3.224; H -1.404 -0.361 3.296; H 0.924 -1.281 3.418; H 1.584 0.359 3.355; H 2.064 -0.840 2.140"}}, {"species": "TiH(NMe2)3", "name": "tris(dimethylamido)hydridotitanium", "formula": "C6H19N3Ti", "spin": "singlet", "starts_relaxed": {"by the learned potential": 32, "by DFT, until clearly higher": 1}, "in_PBE0-D3(BJ)": {"bonds_to_the_centre": [{"ligand": "H", "count": 1, "distances_Å": {"Ti–H": 1.736}, "bond_order": 0.77, "relaxed_force_constant_N_per_m": 151, "ligand's_intrinsic_charge_e": -0.39}, {"ligand": "NMe2", "count": 3, "distances_Å": {"Ti–N": 1.88}, "bond_order": 1.03, "relaxed_force_constant_N_per_m": 323, "ligand's_intrinsic_charge_e": -0.28}], "angles_degrees": {"H–Ti–N": [107], "N–Ti–N": [112]}, "centre's_charge_e": {"intrinsic": 1.22, "Bader": 2.03}, "dipole_moment_D": 1.99, "highest_filled_level_eV": -6.28, "orbital_gap_eV": 5.75, "zero_point_energy_kJ_per_mol": 659.5, "entropy_at_298_K_J_per_mol_K": 513, "strongest_harmonic_infrared_bands_[cm⁻¹,km/mol]": [[640, 269], [985, 409], [1647, 376], [2977, 563], [3018, 201]], "atoms_Å": "Ti 0.000 0.000 0.000; H -0.969 1.381 0.409; C 2.142 0.970 1.492; N 1.290 -0.187 1.354; C 1.583 -1.230 2.295; H 3.198 0.719 1.324; H 1.864 1.745 0.768; H 2.057 1.420 2.490; H 0.915 -2.079 2.145; H 1.470 -0.883 3.332; H 2.615 -1.591 2.184; C 2.153 0.474 -2.105; N 0.792 0.356 -1.667; C -0.174 0.581 -2.716; H 2.838 0.292 -1.276; H 2.363 1.473 -2.511; H 2.384 -0.253 -2.896; H -1.195 0.501 -2.327; H -0.074 1.583 -3.151; H -0.069 -0.152 -3.529; C -1.833 -1.741 1.169; N -1.149 -1.486 -0.077; C -1.508 -2.400 -1.125; H -1.544 -1.004 1.927; H -2.922 -1.672 1.055; H -1.597 -2.738 1.566; H -0.964 -2.164 -2.040; H -1.269 -3.437 -0.850; H -2.584 -2.361 -1.345"}}, {"species": "C2H4", "name": "ethylene", "formula": "C2H4", "smiles": "C=C", "spin": "singlet"}], "run_times": ["search over shapes, conformers and spins, with the learned potential OrbMol-v2, 3 runs (6 to 35 atoms): 14 to 474 s each on 4 vCPUs (AMD EPYC).", "PBE0-D3(BJ) relaxations and vibrations, in the DFT code, 2 runs (29 to 35 atoms): 170 to 406 s each on 16 vCPUs (AMD EPYC).", "single points in four functionals, with PBE0's charges and bond orders, in the DFT code, 3 runs (29 to 35 atoms): 100 to 265 s each on 16 vCPUs (AMD EPYC).", "PBE0-D3(BJ) relaxations and vibrations, in the DFT code (6 atoms): 10 s on 4 vCPUs (AMD EPYC).", "single points in four functionals, with PBE0's charges and bond orders, in the DFT code (6 atoms): 17 s on 4 vCPUs (AMD EPYC).", "CCSD(T) in a triple-zeta basis, and MP2 in a quadruple-zeta one, in the DFT code, 3 runs (29 to 35 atoms): 39 to 96 s each on one H200.", "CCSD(T) in a triple-zeta basis, and MP2 in a quadruple-zeta one, in the DFT code (6 atoms): 5 s on 4 vCPUs (AMD EPYC).", "search for the saddle point, with the learned potential OrbMol-v2 (35 atoms): 2,186 s on 4 vCPUs (AMD EPYC).", "PBE0-D3(BJ) saddle search and vibrations, in the DFT code (35 atoms): 1,236 s on 16 vCPUs (AMD EPYC)."]}